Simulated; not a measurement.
{"formula": "BaLa5Sb6", "space_group": "C2/m", "property": "Mössbauer parameters", "of": {"nucleus": "121Sb"}, "method": {"name": "r²SCAN+rVV10", "program": "dft", "known_error": "In our tests its isomer shifts missed 16 measured ones by 0.5 mm/s on average, and its quadrupole couplings missed 83 measured ones of various elements, three of them Sb's, by 10% in the median."}, "notes": ["The parameters are for atoms at rest. Velocities are for the γ ray of 37.13 keV. The coupling is eQVzz, for the ground level's tabulated quadrupole moment Q of −543 mb (Stone, IAEA, INDC(NDS)-0833, 2021). A site's number counts its element's sites in the structure's order.", "The isomer shift is against InSb, from the density at the nucleus by a straight line that is fitted to the measured shifts of 16 sites. In our tests that line put InSb itself at +0.47 mm/s, and not at zero. How well it ranks similar crystals hasn't been tested.", "Spin–orbit coupling is left out, which can move the gradients at and beside Sb. In our tests it moved some heavy elements' by next to nothing, and Bi's in Bi₂Se₃ by over half."], "caution": "Some of these results are doubtful; see the notes after them.", "structure": {"cell": {"a": 8.094, "b": 14.019, "c": 8.087, "beta": 109.54}, "sites": [["Ba", "2a", 0, 0, 0], ["La", "2d", 0, 0.5, 0.5], ["La", "4g", 0, 0.3322, 0], ["La", "4h", 0, 0.1632, 0.5], ["Sb", "4i", 0.2611, 0, 0.7448], ["Sb", "8j", 0.2407, 0.327, 0.7424]], "relaxed_in": "r²SCAN+rVV10", "starting_structure": "a guess, made by putting other elements into a known structure and scaling its cell"}, "values": {"sites": {"Sb1": {"isomer_shift_mm_per_s": 0.82, "quadrupole_coupling_mm_per_s": 0.94, "Vzz_1e21_V_per_m2": -2.15, "asymmetry": 0.7, "Vzz_axis": "along its bonds to Ba and La"}, "Sb2": {"isomer_shift_mm_per_s": 0.82, "quadrupole_coupling_mm_per_s": 0.94, "Vzz_1e21_V_per_m2": -2.14, "asymmetry": 0.36, "Vzz_axis": "along its bonds to Ba and La"}}, "mean_isomer_shift_mm_per_s": 0.82}, "ground_state": {"method": "r²SCAN+rVV10", "program": "dft", "energy_above_hull_meV_per_atom": 56, "magnetic_order": "none"}, "notes_on_the_results": {"notes": ["At Sb1, a coarser mesh of k-points changes the quadrupole coupling by 0.13 mm/s.", "At Sb2, a coarser mesh of k-points changes the quadrupole coupling by 0.14 mm/s.", "By Löwdin's projections, Sb1's valence shell holds 1.56 s and 3.89 p electrons, of which the p orbital along the axis of Vzz holds 1.30 electrons, and the two across it 1.29 each on average; Sb2's valence shell holds 1.56 s and 3.88 p electrons, of which the p orbital along the axis of Vzz holds 1.30 electrons, and the two across it 1.29 each on average. These counts move charge from anions to cations, so they compare only between sites with like neighbours, and to about 0.03 electron. In our tests an imbalance of under 0.2 electron followed the gradient poorly. In a few test crystals an s electron was worth about −19 mm/s of shift, and a p electron +1.", "The remaining notes are on the crystal's structure and ground state.", "Spin–orbit coupling takes the ground state's density of states at the Fermi level from 0.48 to 0.35 per eV per atom."]}, "run_times": {"this_property": ["r²SCAN+rVV10 single point with electric field gradients, 2 runs (12 atoms): 23 s (6×6×6 k-mesh) and 41 s (8×8×8 k-mesh) on 16 vCPUs (AMD EPYC).", "r²SCAN+rVV10 single point (12 atoms, 6×6×6 k-mesh): 32 s on 16 vCPUs (AMD EPYC).", "Together these used 26 vCPU-minutes."]}}